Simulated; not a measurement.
{"formula": "Sb4SiTe7", "space_group": "P-3m1", "property": "lattice thermal conductivity", "of": {"temperature_K": 300}, "method": {"name": "harmonic phonons by finite displacements in r²SCAN+rVV10", "program": "Our DFT code for the forces and phonopy 4.13 for the interpolation, with our own scripts for the force constants and sums", "known_error": "In our tests of r²SCAN, 11 of 136 crystals with a measured structure had an imaginary mode, and in 7 crystals whose lowest mode was at 20i to 73i cm⁻¹, VASP's lay within 9 cm⁻¹ of it."}, "notes": ["The values leave out spin–orbit coupling.", "The remaining notes are on the crystal's structure and ground state.", "Without spin–orbit coupling, a narrow gap in r²SCAN+rVV10 of a compound of Sb, Te, Hg or Tl can be too wide as well as too narrow.", "With spin–orbit coupling a gap in r²SCAN+rVV10 is usually too narrow, so it needn't be nearer the real one than the gap without."], "values": {"conductivity_W_per_m_K": null}, "structure": {"cell": {"a": 4.247, "c": 24.018}, "sites": [["Sb", "2d", "1/3", "2/3", 0.1505], ["Sb", "2d", "1/3", "2/3", 0.417], ["Si", "1a", 0, 0, 0], ["Te", "1b", 0, 0, 0.5], ["Te", "2c", 0, 0, 0.222], ["Te", "2d", "1/3", "2/3", 0.6544], ["Te", "2d", "1/3", "2/3", 0.9339]], "relaxed_in": "r²SCAN+rVV10", "starting_structure": "a calculated one from the Alexandria database"}, "ground_state": {"method": "r²SCAN+rVV10", "program": "our DFT code", "energy_above_hull_meV_per_atom": 62, "magnetic_order": "none"}, "notes_on_the_results": {"notes": ["No conductivity was calculated, since the Boltzmann equation needs every phonon to be real.", "There are imaginary modes at 2 of the 4 wavevectors that were calculated. The lowest calculated mode is 18i cm⁻¹ at Γ. It has 57% of its kinetic energy on Sb, 22% on Si and 21% on Te, and moves the atoms mostly perpendicular to c. Si moves furthest. So the crystal would probably distort at 0 K, unless zero-point motion prevents it. Heat can make such a structure stable, which harmonic phonons can't show."]}, "run_times": {"this_property": ["Our DFT code, r²SCAN+rVV10 single point, 47 runs: from 7 s (12 atoms, 200 k-points) to 88 s (24 atoms, 100 k-points) on 16 vCPUs (AMD EPYC), summing to 47 min.", "phonopy, phonon spectrum and thermal properties from given force constants (12 atoms): 2 s on 4 vCPUs (AMD EPYC).", "phonopy, phonon density of states from given force constants (12 atoms): 2 s on 4 vCPUs (AMD EPYC).", "Together these used 12 vCPU-hours."]}}